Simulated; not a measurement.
{"formula": "BaSn2VF8", "space_group": "P-1", "property": "magnetocrystalline anisotropy and orbital moments", "method": {"name": "r²SCAN with spin–orbit coupling, in the projected form, by second variation", "program": "dft", "known_error": "On insulators with first-row d³ or high-spin d⁵ ions in our tests, it missed the measured anisotropy by up to 0.35 meV per magnetic atom. On eight of those in the DFT code, second variation missed by up to 0.13 meV, which was half of that crystal's measured value, and gave the wrong sign for one with a tiny anisotropy. r²SCAN has no unique form for spins that can tilt. On 60 random magnets with small cells, in the DFT code but with older PAW data and coarser k-meshes, the spin–orbit part in its multicollinear form, which we trust less, differed from the projected form's by a median of 21%, and had the other sign for 6. In the projected form, second variation came within 10% of self-consistent runs for 56 of the 58 of those that had both."}, "notes": ["These values belong to the calculated collinear order, which may well not be the real one, and another order would have others.", "The anisotropy is for 0 K, and includes the dipolar energy. We haven't tested the orbital moments against measurements.", "The remaining notes are on the crystal's structure and ground state.", "In our tests on five chlorides and bromides, the gap in r²SCAN with a U was up to 1.5 eV too narrow. We have tested no fluoride, whose gap may be several eV too narrow.", "r²SCAN+U can choose the wrong magnetic order, or give one to a crystal that really has none."], "caution": "Some of these results are doubtful; see the notes after them.", "values": {"anisotropy_constant_MJ_per_m3": 0.02, "anisotropy_energy_meV_per_magnetic_atom": 0.025, "easy_axis": "[1 −0.68 0.05]", "hard_axis": "[−0.02 −0.04 1]", "direction_is_clear_of_the_known_error": false, "spin_magnetisation_T": 0.18, "orbital_moments_μB": {"spins along [1 −0.68 0.05]": {"V": -0.029}, "spins along [0.80 1 −0.02]": {"V": -0.026}}}, "structure": {"cell": {"a": 4.917, "b": 5.53, "c": 7.271, "alpha": 85.18, "beta": 91.17, "gamma": 84.99}, "sites": [["Ba", "1a", 0, 0, 0], ["Sn", "2i", 0.4878, 0.454, 0.7175], ["V", "1b", 0, 0, 0.5], ["F", "2i", 0.1307, 0.7343, 0.7212], ["F", "2i", 0.1537, 0.2547, 0.6653], ["F", "2i", 0.3159, 0.9301, 0.3205], ["F", "2i", 0.4365, 0.2759, 0.9789]], "relaxed_in": "r²SCAN+U (U = 1 eV on V)", "starting_structure": "a calculated one from the Alexandria database"}, "ground_state": {"method": "r²SCAN+U", "program": "dft", "energy_above_hull_meV_per_atom": 88, "magnetic_order": "ferromagnetic", "kind_of_order_is_decided_in_this_method": false}, "notes_on_the_results": {"notes": ["Spin–orbit coupling is added to the collinear state by second variation. In r²SCAN the spin moments within atomic spheres are V 2.25 μB. This calculation leaves out the U, so its moments and gap differ from the ground state's. Without spin–orbit coupling, and on a rough k-mesh, the gap is about 0.7 eV.", "The easiest direction comes out as [1 −0.68 0.05]. Spins along [0.80 1 −0.02] cost 0.0248 meV per magnetic atom more, and along [−0.02 −0.04 1], the hardest, 0.0423. The barrier between the first two is K = 0.0202 MJ/m³. K is less than semilocal functionals usually miss by in an insulator, so which direction is easier isn't settled.", "In meV per magnetic atom, the energy along [0.80 1 −0.02] less that along [1 −0.68 0.05] is made of +0.0242 from spin–orbit coupling in second variation and +0.0006 from the dipolar fields between the atoms (without a sample's shape). Half the change in each element's spin–orbit energy is Ba +0.0004, Sn +0.0111, V +0.0134, F −0.0004. That splits what two elements cause together equally between them, and would add up to the first part if second order were exact.", "Orbital moments are means over a site's atoms, projected on orthogonalised (Löwdin) atomic orbitals, in second variation, and positive where parallel to the atom's spin.", "The anisotropy field 2|K|/M would be 0.285 T and the hardness 0.89, but no field, magnetic hardness or energy product is given as a value, since K's sign isn't settled.", "The dipolar part is summed over the spin density of the run without spin–orbit coupling. It leaves out each atom's field on itself, taking an atom to be all the points that lie nearest to it.", "In its projected form, r²SCAN sees the spin density only along the direction that is being tested, so a tilt of the spins away from that direction has no exchange field.", "The finest k-mesh has 640 points, with a smearing of 0.05 eV. The directions are compared by their free energies at that smearing. The PAW data and the cutoff, of 627 eV, are the defaults of the DFT code.", "The remaining notes are on the crystal's structure and ground state.", "The magnetic order is undecided, since the lowest states are too close to rank with confidence."]}, "run_times": {"this_property": ["r²SCAN single point, 2 runs (12 atoms, spin-polarised): 26 s (60 k-points) and 30 s (80 k-points) on 4 vCPUs (Intel Xeon).", "NumPy and SciPy, dipolar sum over the spin density: 8 s on 4 vCPUs (Intel Xeon).", "r²SCAN single point with force-theorem magnetic anisotropy, continued from the converged state, 2 runs (12 atoms, 80 k-points, spin-polarised): 84 s and 5.5 min (640-point k-mesh for the non-self-consistent bands) on 4 vCPUs (Intel Xeon).", "Together these used 32 vCPU-minutes."]}}